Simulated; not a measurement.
{"formula": "SnSe", "space_group": "Pnma", "property": "point defect", "of": {"defect": "interstitial Se"}, "method": {"name": "r²SCAN+rVV10 supercell at one k-point, searched from several starting structures in PBEsol, corrected for its size, and set against HSE06's band edges, with the energies of the states that are stable or nearly so from a larger supercell of 96 atoms", "program": "VASP 6.6.1, with our DFT code for the band edges and the permittivity, and pydefect 0.10.1 for the correction", "known_error": "This sort of defect wasn't checked systematically, but donors' levels deeper than 0.1 eV were 0.4 eV from measured ones on average, and anion vacancies' 0.6 eV; formation energies were 0.5 eV off for Schottky and Frenkel pairs, nearly all in halides, and a like calculation of neutral oxygen vacancies was 0.8 eV off; those tests had no larger supercell."}, "notes": ["Charges from +2 to −2 were calculated, in a supercell of 48 atoms whose images lie 10.0 Å apart. There, at one mean-value k-point, away from Γ, VASP relaxed 23 defect structures with PBEsol, and then, with r²SCAN+rVV10, the best at each charge that the defect held. A relaxation stops, often at its first step in the second functional, once it is predicted to gain under 4 meV more in the first or 8 meV in the second, and that gain is counted. One that runs out of steps may have up to 50 meV left. The size correction (after Kumagai and Oba) uses a static permittivity of 26 to 37 by axis."], "caution": "Some of these results are doubtful; see the notes after them.", "structure": {"cell": {"a": 11.528, "b": 4.121, "c": 4.577}, "sites": [["Sn", "4c", 0.1179, 0.25, 0.1162], ["Se", "4c", 0.3536, 0.25, 0.0145]], "relaxed_in": "r²SCAN+rVV10", "starting_structure": "a calculated one from the Materials Project"}, "values": {"host_band_gap_eV": 1.04, "stable_charges": [0, -2], "further_charges_may_be_stable": true, "transition_levels": [{"charges": "0/-2", "above_valence_band_eV": 0.84, "below_conduction_band_eV": 0.21}], "formation_energy_with_fermi_level_at_valence_band_top_eV": {"+2": 2.17, "0": 2.13, "-1": 3.13, "-2": 3.8}, "formation_energy_with_fermi_level_in_mid_gap_eV": 2.13, "growth_for_these_energies": {"favours_the_defect": "most", "chemical_potentials_from_elements_at_0_K_eV": {"Se": -0.37}, "in_equilibrium_with": ["solid SnSe₂ from the Materials Project"]}, "opposite_growth": {"chemical_potentials_from_elements_at_0_K_eV": {"Se": -0.96}, "in_equilibrium_with": ["elemental Sn"], "adds_to_formation_energy_eV": 0.58}, "capture_of_a_carrier": {"charge_before": -2, "captures": "hole", "zero_phonon_line_eV": 0.67, "relaxation_energy_eV": 0.3, "mean_phonon_energy_meV": 14, "huang_rhys_factor": 21.8, "classical_barrier_to_nonradiative_capture_eV": 0.12, "emission_peak_if_radiative_eV": 0.37, "emission_width_at_300_K_eV": 0.29}}, "ground_state": {"method": "r²SCAN+rVV10", "program": "our DFT code", "energy_above_hull_meV_per_atom": 0, "magnetic_order": "none"}, "notes_on_the_results": {"notes": ["Aligned by the mean electrostatic potential, HSE06's valence-band top lies 0.12 eV below r²SCAN+rVV10's, and its conduction-band bottom 0.06 eV above r²SCAN+rVV10's, whose gap is 0.87 eV with the supercell's settings. These values leave out spin–orbit coupling, which narrows the ground state's gap by 0.03 eV. Unless it is said below, a deep level stays put while those edges move, so its depth changes by that edge's shift.", "With r²SCAN+rVV10, VASP also relaxed the states that are stable or nearly so in a larger supercell, of 96 atoms whose images lie 14.7 Å apart, and corrected them likewise. That changed their energies by +0.41 eV at +2, +0.31 eV at +1, +0.29 eV at 0, +0.15 eV at −1 and +0.08 eV at −2. The results include those changes, while the structures, the relaxation that follows a capture and any other state's energy are the first cell's. Counting from the valence-band top, the first cell alone gave (0/−2) at 0.94 eV. A still larger cell might move (0/−2) and the formation energy by up to as much again, either way.", "The level (0/−2) takes more than one electron at once (negative U), and there the charge −1 lies 0.17 eV higher. No positive state was found to be stable in the gap (though the crossing (+2/0) lies only 0.02 eV inside the valence band).", "At a charge of −2, it has 3 Sn at 2.53 to 2.83 Å, and one Sn atom has moved 1.5 Å away from it. At a charge of 0, it has 2 Se at 2.36 to 2.85 Å and 1 Sn at 2.69 Å, and one Se atom has moved 1.0 Å away from it.", "From its element at 0 K, whatever else that would form, it costs 0.37 eV less.", "At a charge of −2 the defect can capture a hole from the valence-band top, which frees 0.67 eV. The atoms then move, by 4.5 amu^½ Å in mass-weighted distance, and give 0.30 eV to phonons, so the emission peaks at 0.37 eV. Of that relaxation, 0.06 eV is the correction for the cell's size, mostly for the ions' polarisation beyond it. The motion and its forces are only those within the cell. By the forces that set off that motion, the phonons' mean energy is 14 meV, and so the Huang–Rhys factor is 22. That makes the band 0.15 eV wide at half its height in the cold, and 0.29 eV at 300 K. The two states' parabolas cross 0.12 eV up, which is the classical barrier to capture without light. Any error in HSE06's gap passes into these energies. This capture is at the level (−1/−2), 0.67 eV above the valence-band top and 0.38 eV below the conduction-band bottom. That isn't among the levels above, since the state at a charge of −1 misses being stable by 0.17 eV where it comes nearest. In that state, with one unpaired electron and 59% of the atoms' spin on one Sn and three Se, it has 3 Sn at 2.48 to 2.84 Å, and one Sn atom has moved 1.3 Å away from it. Stiff modes rule the phonons' mean energy, so the Huang–Rhys factor is a lower bound. In our tests in GaN, this method's emission peaks were 0.15 to 0.9 eV too low.", "That near the conduction-band bottom, and at so high a charge, (0/−2) may not lie in the gap at all, given the error of the correction for the cell's size. Not every starting structure settled in the search for a distortion that traps a hole at a charge of −2, so a lower state at a charge of −1 may have been missed.", "These further numbers aren't settled. A state at a charge of +1 isn't counted, since a carrier is too loosely held for this method to be trusted on its energy. If it is counted, then by r²SCAN+rVV10's own states, at +2, +1, 0, −1 and −2, (+1/0) lies 0.04 eV above the valence-band top. A carrier in a wide orbital is counted from its band edge there, and moves with it from r²SCAN to HSE06. The energy of so spread a hole depends on the cell. At its one k-point, the perfect crystal's highest filled level lies 0.09 eV below the valence-band top.", "At a charge of +2, where it isn't stable, the last carriers may be the band's own, which only so small a cell holds near the defect. Each charge's spin was chosen in PBEsol, at a k-point that splits degenerate levels, so a higher one may be the true one. Only the nearest neighbours are listed, so longer bonds may be left out.", "The remaining notes are on the crystal's structure and ground state.", "At its size, the gap in r²SCAN+rVV10 is typically 20 to 40% too narrow, by our tests, and can be under half the real one."]}, "run_times": {"this_property": ["Our DFT code, r²SCAN single point, 2 runs (8 atoms): 13 s (192 k-points) and 19 s (48 k-points) on 4 vCPUs.", "Our DFT code, r²SCAN single point with band energies, 4 runs (8 atoms): from 7 s (96 k-points, bands at 4 k-points) to 11 s (48 k-points, bands at 50 k-points) on 4 vCPUs, summing to 35 s.", "Our DFT code, HSE06 single point with band energies (8 atoms, 72 k-points, bands at 7 k-points): 93 s on 16 vCPUs (AMD EPYC).", "Our DFT code, r²SCAN DFPT Γ-point phonons, permittivity and Born charges with their ground state (8 atoms, 100 k-points, 440-point k-mesh for the density and further k-points of its own for the field's response): 1.7 min on 16 vCPUs (AMD EPYC).", "pydefect, finite-size charge corrections, 26 runs: 2 to 3 s each on 4 vCPUs, summing to 67 s.", "Its runs, timed or not, include those on the perfect crystal, and any on an element, but not those behind its hull of competing phases."]}}